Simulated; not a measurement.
{"formula": "Sr2Mn3O8", "space_group": "C2/m", "property": "band gap", "method": {"name": "HSE06, without phonons or spin–orbit coupling", "program": "dft", "known_error": "In our tests on 44 magnetic insulators of 3d metals, HSE06 missed the measured gap, mostly an edge of absorption, by 0.7 eV on average, and was usually too wide."}, "notes": ["Whether the gap is direct is judged in the zone of the magnetic cell, which is twice as large as the crystal's primitive cell and folds its bands.", "Excitations within a partly filled d shell can absorb light far below this gap.", "The remaining notes are on the crystal's structure and ground state.", "r²SCAN+U can choose the wrong magnetic order, or give one to a crystal that really has none."], "structure": {"cell": {"a": 11.607, "b": 5.912, "c": 5.023, "beta": 109.32}, "sites": [["Sr", "4i", 0.2769, 0, 0.8282], ["Mn", "2a", 0, 0, 0], ["Mn", "4h", 0, 0.2578, 0.5], ["O", "4i", 0.0915, 0, 0.3971], ["O", "4i", 0.4006, 0, 0.5274], ["O", "8j", 0.0928, 0.2198, 0.8845]], "relaxed_in": "r²SCAN+U (U = 1.7 eV on Mn)", "starting_structure": "a calculated one from the Alexandria database"}, "values": {"band_gap_eV": 3.26, "gap_type": "indirect", "least_direct_gap_eV": 3.34, "sizes_of_the_largest_moments_within_atomic_spheres_μB": {"Mn": 2.65}}, "ground_state": {"method": "r²SCAN+U", "program": "dft", "energy_above_hull_meV_per_atom": 17, "band_gap_eV": 2.02, "magnetic_order": "antiferromagnetic"}, "run_times": {"this_property": ["HSE06 single point with band energies (26 atoms, 24 k-points, bands at 7 k-points, spin-polarised): 83 s on 16 vCPUs (AMD EPYC)."]}}